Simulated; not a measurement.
{"formula": "Ba6PdAu", "space_group": "P-31c", "property": "electric field gradients and quadrupole couplings", "method": {"name": "r²SCAN", "program": "our DFT code", "known_error": "These runs use our DFT code's usual PAW data, as the ground state did."}, "notes": ["The gradients are for atoms at rest. Vzz is the tensor's principal value of largest size. A coupling is the size of eQVzz/h, for the isotope's tabulated quadrupole moment Q (Stone, IAEA, INDC(NDS)-0833, 2021).", "Spin–orbit coupling is left out, which can move the gradients at and beside Au. In our tests it moved some heavy elements' by next to nothing, and Bi's in Bi₂Se₃ by over half.", "The gradients are those of the magnetic state, whose order, uneven filling of the orbitals or slight distortion can give a site a gradient or an asymmetry that the structure's symmetry forbids. Where it makes a site's atoms differ, the largest is given. An NQR line leaves out the hyperfine field of that order, which would split it.", "The remaining notes are on the crystal's structure and ground state.", "r²SCAN can give a metal moments that are too large, or that the real one lacks, and can choose the wrong order."], "caution": "Some of these results are doubtful; see the notes after them.", "structure": {"cell": {"a": 7.972, "c": 15.245}, "sites": [["Ba", "12i", 0.0054, 0.3276, 0.1226], ["Pd", "2b", 0, 0, 0], ["Au", "2c", "1/3", "2/3", 0.25]], "relaxed_in": "r²SCAN", "starting_structure": "a calculated one from the Alexandria database"}, "values": {"sites": {"Ba": {"Vzz_1e21_V_per_m2": -7.57, "asymmetry": 0.3, "isotope": "137Ba", "quadrupole_coupling_size_MHz": 43.2, "highest_NQR_line_MHz": 21.9}, "Pd": {"Vzz_1e21_V_per_m2": 0.49, "asymmetry": 0.0, "isotope": "105Pd", "quadrupole_coupling_size_MHz": 7.82, "highest_NQR_line_MHz": 2.35}, "Au": {"Vzz_1e21_V_per_m2": 1.9, "asymmetry": 0.0, "Vzz_axis": "along c", "isotope": "197Au", "quadrupole_coupling_size_MHz": 25.1, "highest_NQR_line_MHz": 12.6}}}, "ground_state": {"method": "r²SCAN", "program": "our DFT code", "energy_above_hull_meV_per_atom": null, "magnetic_order": "ferromagnetic", "kind_of_order_is_decided_in_this_method": false}, "notes_on_the_results": {"notes": ["The gradient at Pd is what is left of large parts that cancel. In our repeats of gradients over 0.3 × 10²¹ V/m² that passed our other checks, our DFT code's and VASP's sizes differed by over a quarter at 3 of 36 sites of Pd.", "The gradient at Au is less sure than the known error says. Those of linear gold(I) were 11 to 38% too small, and those of square-planar gold(III) up to 1.9 mm/s off, most of all where the measured one is near zero.", "At Ba and Pd, a coarser mesh of k-points may change the gradient by up to a quarter, or by 0.04 × 10²¹ V/m² where it is small.", "The remaining notes are on the crystal's structure and ground state.", "The magnetic order is undecided, since no order with opposed spins was tried.", "We don't give the energy above the hull, which is in doubt."]}, "run_times": {"this_property": ["Our DFT code, r²SCAN single point with electric field gradients (16 atoms, 320 k-points, spin-polarised): 3.8 min on 16 vCPUs (Intel Xeon).", "Our DFT code, r²SCAN single point with electric field gradients on a coarser k-mesh as a check (16 atoms, 150 k-points, spin-polarised): 2.8 min on 16 vCPUs (Intel Xeon).", "Together these used 1.8 vCPU-hours."]}}